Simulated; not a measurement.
{"formula": "Hf4RhAl", "space_group": "I422", "property": "optical response and colour of a metal", "method": {"name": "r²SCAN", "program": "dft", "known_error": "In our tests on 21 metals, its reflectance near 633 nm missed the measured one by 4 percentage points in the median, but by 19 to 28 in copper, TiN and AuAl₂, and in an earlier test by 38 in VN."}, "notes": ["The spectrum is that of independent particles, without local fields or spin–orbit coupling. The free electrons' damping isn't calculated, but taken as 0.1 eV. The transitions between bands are smeared by 0.1 eV, and their lifetimes, which would smooth peaks and dips, are left out.", "A reflectance is a flat surface's at normal incidence, and the colour is that of its mirror reflection in daylight. They and ε are means over polarisations. The film is free-standing and has that mean ε, and the sunlight is AM1.5G. The sphere is far smaller than the wavelength, and a value for a range is a mean over photon energy.", "The lowest plasmon is taken as the first energy at which ε₁ rises through zero with an ε₂ under 2, or under 5 if that zero is sharp. The strongest peak of energy loss can lie far higher. Over 8 eV ε₁ often grazes zero, so the plasmon can be many eV wide, and another zero could have counted. Its energy hasn't been tested against measurement."], "values": {"unscreened_plasma_energy_of_free_electrons_eV": 2.95, "least_unscreened_plasma_energy_over_polarisations_eV": 1.68, "polarisation_of_plasmon_and_onset": "along c", "lowest_plasmon_eV": 16.41, "interband_onset_eV": null, "reflectance_percent": {"450 nm": 50, "550 nm": 55, "633 nm": 60, "650 nm": 62}, "permittivity_at_633_nm": {"ε1": -7.8, "ε2": 17}, "interband_ε2": {"0.5 eV": 100, "0.75 eV": 87, "1 eV": 65, "1.25 eV": 47, "1.5 eV": 29, "2 eV": 16, "3 eV": 14, "5 eV": 7.5}, "plasmonic_quality_−ε1/ε2_at_633_nm": 0.47, "colour_CIELAB": {"L*": 79, "a*": 2, "b*": 5, "C*": 5}, "sunlight_absorbed_by_an_opaque_piece_percent": 36, "daylight_through_a_10_nm_film_percent": 29, "width_of_hyperbolic_range_eV": 0.0, "absorption_of_a_small_sphere_in_water_um2_per_um3": {"400 to 700 nm": 17, "700 to 1350 nm": 3.8}, "mean_interband_ε2_from_800_to_2500_nm": 63}, "structure": {"cell": {"a": 6.663, "c": 5.275}, "sites": [["Hf", "8j", 0.3419, 0.8419, 0.25], ["Rh", "2a", 0, 0, 0], ["Al", "2b", 0, 0, 0.5]], "relaxed_in": "r²SCAN", "starting_structure": "a calculated one from the Alexandria database"}, "ground_state": {"method": "r²SCAN", "program": "dft", "energy_above_hull_meV_per_atom": 63, "magnetic_order": "none"}, "notes_on_the_results": {"notes": ["The free electrons' plasma energy is 2.95 eV (1.7 across c and 4.5 along c). The plasmon is given for light polarised along c, where the crystal conducts best. That polarisation's ε₁ first rises through zero at 4.82 eV, but with an ε₂ of 6.2 that is too damped to count as a plasmon. The lowest zero that is sharp, or has little loss, is the plasmon at 16.41 eV.", "For light polarised along c, the ε₂ of the transitions between bands is already over 1 at 0.3 eV, the lowest energy that is looked at, so no onset is given. A clear window, in which it stays under 1 just above the plasmon, is looked for only where the plasmon lies under 5 eV.", "At 633 nm, by axis, ε is −4.9 + 14i across c and −14 + 21i along c. Depending on the polarisation, it reflects 56% across c and 69% along c, a contrast of 13 points.", "The absorption of a small sphere of it in water has no strong, clear peak between 0.5 and 5 eV, but rises to 55 μm² per μm³ by 5 eV. The sphere's plasmon needs ε₁ near −3.5 and a small ε₂.", "From 0.3 eV, the lowest energy that is looked at, to 0.85 eV, ε₁ is negative for one polarisation and positive for another, and that is the widest of several such stretches. But to count as hyperbolic it has to be larger in size than ε₂ in both, and no such range is 0.05 eV wide. Within that stretch it comes nearest at 0.30 eV, where ε is 88 + 112i across c and −102 + 203i along c."]}, "run_times": {"this_property": ["r²SCAN single point with independent-particle optics (6 atoms, 8×8×8 k-mesh, 123 bands, k·p interpolation between the k-points): 48 s on 4 vCPUs (AMD EPYC)."]}}